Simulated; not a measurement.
{"formula": "Nd(OH)3", "space_group": "P6_3/m", "property": "lattice thermal conductivity", "of": {"temperature_K": 300}, "method": {"name": "the phonons' Boltzmann equation with three-phonon, four-phonon and isotope scattering, and wave-like tunnelling between branches, on forces from r²SCAN", "program": "Our DFT code, phono3py 4.13 and FourPhonon 1.3, with our own scripts for the force constants", "known_error": "In our tests near 300 K, some in PBEsol, crystals that were too anharmonic for this method or had imaginary modes came out at 0.3 to 4 times the measured value."}, "notes": ["The crystal is taken as perfectly ordered, and any mixing of its elements on one kind of site, as in a solid solution, would usually lower the conductivity, and greatly if their masses differ widely.", "Wavevectors q are in the reciprocal axes of the conventional cell.", "Our tests of these vibrations against measurement had no crystal with a partly filled 4f shell in the core.", "The remaining notes are on the crystal's structure and ground state.", "Nd is calculated as trivalent, with its 4f electrons held in the core, so their moment and levels are left out. Its PAW file is pslibrary's, regenerated with an added f projector that was set by agreement with VASP.", "The gap in r²SCAN is usually too narrow, but the 4f levels that are left out, above all Pr's and Tb's, can really lie inside a wide gap, and make the real one narrower still."], "caution": "Some of these results are doubtful; see the notes after them.", "structure": {"cell": {"a": 6.446, "c": 3.727}, "sites": [["Nd", "2c", "1/3", "2/3", 0.25], ["O", "6h", 0.3926, 0.082, 0.25], ["H", "6h", 0.2752, 0.1326, 0.25]], "relaxed_in": "r²SCAN", "starting_structure": "a calculated one from the Materials Project"}, "values": {"conductivity_W_per_m_K": null}, "ground_state": {"method": "r²SCAN", "program": "our DFT code", "energy_above_hull_meV_per_atom": 0, "magnetic_order_without_4f_moments": "none"}, "notes_on_the_results": {"notes": ["The conductivity isn't settled, since the calculation gives its phonons a mean width of 86.2% of their frequencies, counting none as over 100%, which is too wide for the method, whose limit is 8%. That width may be the method's error, since the crystal has stiff bonds, with phonons up to 3803 cm⁻¹, and where such bonds swing, as in a molecular ion, this method can overstate four-phonon scattering. Without four-phonon scattering, whose calculated rates are unsure once they are so high, the mean width would be 6.1%. The fitted force constants give no imaginary phonon.", "The solution itself came to 1.28 W/(m K), as a mean over directions. That and the figures below may be far off, and count as no values. In our tests, crystals that were too anharmonic mostly came out at 0.4 to 0.9 times their measured conductivities, but CuI at 4 times. The force constants were fitted to the forces in 86 randomly displaced supercells, with Born charges found by perturbation theory in our DFT code with r²SCAN.", "By direction, the solution came to 1.68 W/(m K) in the plane of a and b, and 0.48 along c.", "The heat capacity is 2.81 MJ/(m³ K). In displacements as large as classical thermal motion's, the cubic forces are 19% of the harmonic ones. The strongest bonds set that figure, which says little of a loosely held atom. Over all the modes, most of which carry little heat, the phonons' widths are on average 86.2% of their frequencies, and would be 6.1% without four-phonon scattering. Four-phonon collisions make 74% of the scattering of those that carry the heat.", "Half of the heat is carried by phonons below 55 cm⁻¹, and nine tenths below 162, in a spectrum that reaches 3803 and whose widest gap runs from 767 to 3792. Half is carried by free paths of over 5.7 nm, in modes that hold 0.24% of the heat capacity. Half is carried by phonons that are faster than 2.5 km/s, and half by those that live longer than 1.4 ps. These medians follow whichever modes still carry the heat, so more scattering can raise them. Those figures are of the mean over directions. In the worst one, half of the heat is carried by modes that hold 1.6% of the heat capacity, and the carriers' velocities have a median component that way of 2.3 km/s, and their lifetimes a median of 0.08 ps. In the best, those are 0.09%, 2.3 km/s and 2.3 ps.", "By frequency, in steps of 25 cm⁻¹ from zero, the shares of the heat are 23, 21, 24, 7, 7, 6, 4, 1, 1 and 1%, with 5% above 250. By branch, counted from the lowest at each wavevector, the first 6 carry 2, 45, 31, 4, 7 and 4%, and the other 36 together 7%.", "These are the 8 modes with the largest shares of the heat on this mesh of 539 wavevectors, each with its number of equivalent wavevectors, its frequency, speed and lifetime, and their joint share: branch 2 at q = (1/7, 0, 0), ×6, 21 cm⁻¹, 2.3 km/s, 13 ps, 23.0%; branch 3 at q = (1/7, 0, 0), ×6, 39 cm⁻¹, 4.4 km/s, 1.4 ps, 9.0%; branch 3 at q = (2/7, 0, 0), ×6, 74 cm⁻¹, 3.7 km/s, 2.5 ps, 7.8%; branch 2 at q = (1/7, 2/7, 0), ×6, 53 cm⁻¹, 2.7 km/s, 2.7 ps, 4.0%; branch 2 at q = (2/7, 1/7, 0), ×6, 56 cm⁻¹, 2.7 km/s, 2.6 ps, 3.9%; branch 3 at q = (1/7, 1/7, 0), ×6, 63 cm⁻¹, 3.4 km/s, 1.3 ps, 3.8%; branch 2 at q = (1/7, 1/7, 0), ×6, 38 cm⁻¹, 2.7 km/s, 2.1 ps, 3.7%; branch 2 at q = (2/7, 0, 0), ×6, 38 cm⁻¹, 1.6 km/s, 5.7 ps, 3.5%. The modes nearest Γ also stand for the longer waves that the mesh misses, so their shares, and those of the lowest frequencies, depend on the mesh. The four-phonon rates are sampled at random, so the lifetime and share of a mode that is scattered mostly that way can be far off.", "It would be 194% higher without four-phonon scattering, the same with one isotope of each element, and the same by relaxation times. The rise without four-phonon scattering is more than those collisions' share suggests, partly since it rests on modes with little other scattering, which are sampled coarsely. Tunnelling between modes gives 85% of it, or 1.1 W/(m K), which is left out of the shares of the heat above. Our own correction for the longest sound waves, which phono3py's mesh samples poorly, gives 3% of the conductivity. In grains of 100 nm, whose walls scatter every phonon, it is 1.26 W/(m K), or 98% as much. Of the heat in those grains, tunnelling aside, half is carried below 58 cm⁻¹ and nine tenths below 163, and the lowest three branches carry 76%. With the bulk crystal's tunnelling, the conductivity within such a grain is 1.65 W/(m K) along a, 1.65 along b and 0.48 along c. Tunnelling isn't calculated again for the mean values without four-phonon scattering, with one isotope of each element and in grains, but is held at 1.1 W/(m K).", "By the fitted force constants, the lowest optical mode at Γ is 118 cm⁻¹, moving the atoms mostly along c, with 96% of its kinetic energy on Nd; and the lowest mode of the waves that double the cell, at M, is 48 cm⁻¹, moving the atoms mostly perpendicular to c, with 74% of its kinetic energy on Nd and 24% on O.", "At 300 K its phonons are strongly damped. Heat then also shifts their frequencies, which is left out, and can change the value by a third or more. The widths and the four-phonon share may be too high, and the conductivity too low, since the crystal has stiff bonds, with phonons up to 3803 cm⁻¹, and where such bonds swing, as in a molecular ion, this method can overstate four-phonon scattering. The 4f levels of Nd, which scatter phonons and hold heat in a real crystal, are left out. Hydrogen's zero-point motion is large, and its effect on the force constants is left out. In our test, r²SCAN gave LiH 1.5 times its measured conductivity, and NaH 3 times a pressed pellet's.", "A separate calculation of its harmonic spectrum, by frozen waves, found no imaginary mode at its own wavevectors.", "The remaining notes are on the crystal's structure and ground state.", "Learned potentials relaxed some other structures of this formula and put them higher, and DFT didn't calculate them, so one may still be lower."]}, "run_times": {"this_property": ["Drawing of randomly displaced supercells: 2 s on 4 vCPUs (AMD EPYC).", "Our DFT code, r²SCAN single point, 68 runs: from 9 s (42 atoms, 2×2×2 k-mesh) to 26 s (70 atoms, 4 k-points) on 4 vCPUs (AMD EPYC), summing to 17 min.", "Our DFT code, r²SCAN single point, 22 runs: from 8 s (42 atoms, 18 k-points) to 15 s (70 atoms, 2×2×2 k-mesh) on 16 vCPUs (AMD EPYC), summing to 4.3 min.", "Our DFT code, r²SCAN DFPT permittivity and Born charges with their ground state (14 atoms, 96 k-points, 96-point k-mesh for the field's response in a reduced basis, 360-point k-mesh for the sum of the electric susceptibility): 55 s on 16 vCPUs (AMD EPYC).", "phono3py and FourPhonon, phonon Boltzmann transport with three-phonon scattering and randomly sampled four-phonon processes, after a fit of force constants to given forces (14 atoms, 539 three-phonon q-points): 4.4 min on 16 vCPUs (Intel Xeon).", "Together these used 3.7 vCPU-hours."]}}